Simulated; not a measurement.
{"formula": "MgCd4S5", "space_group": "R3m", "property": "point defect", "of": {"defect": "Cd vacancy", "site": ["Cd", "3a", 0, 0, 0.7991]}, "method": {"name": "HSE06 supercell at one k-point, with the atoms held where r²SCAN+rVV10 left them after a search in PBEsol, and corrected for its size", "program": "VASP 6.6.1, with our DFT code for the band gap and the permittivities, and pydefect 0.10.1 for the correction", "known_error": "This sort of defect wasn't checked systematically, but donors' levels deeper than 0.1 eV were 0.3 eV from measured ones on average, and anion vacancies' 0.5 eV; it binds localised holes less deeply than our study in r²SCAN, by up to 2 eV in the widest gaps."}, "notes": ["Charges from +4 to −2 were calculated, in a supercell of 70 atoms whose images lie 10.9 Å apart. There, at one mean-value k-point, away from Γ, VASP relaxed 35 defect structures with PBEsol, and then, with r²SCAN+rVV10, the best at each charge that the defect held. A relaxation stops, often at its first step in the second functional, once it is predicted to gain under 4 meV more in the first or 8 meV in the second, and that gain is counted. One that runs out of steps may have up to 50 meV left. The size correction (after Kumagai and Oba) uses a static permittivity of 8.2 to 8.3 by axis. Of three sites it is on the one that is lowest at a charge of −2, by 0.06 and 0.19 eV in PBEsol. Its other charges were started only there, and on another site its levels may differ. Of the four sites that Cd has, only three were calculated.", "Only the nearest neighbours are listed, so longer bonds may be left out.", "The remaining notes are on the crystal's structure and ground state.", "The gap in r²SCAN+rVV10 is typically 20 to 30% too narrow, by our tests."], "caution": "Some of these results are doubtful; see the notes after them.", "values": {"host_band_gap_eV": 2.39, "stable_charges": [4, 2, 0, -2], "further_charges_may_be_stable": true, "transition_levels": [{"charges": "+4/+2", "above_valence_band_eV": 0.08, "below_conduction_band_eV": 2.3}, {"charges": "+2/0", "above_valence_band_eV": 0.75, "below_conduction_band_eV": 1.64}, {"charges": "0/-2", "above_valence_band_eV": 1.16, "below_conduction_band_eV": 1.23}]}, "structure": {"cell": {"a": 4.108, "c": 50.325}, "sites": [["Mg", "3a", 0, 0, 0], ["Cd", "3a", 0, 0, 0.2], ["Cd", "3a", 0, 0, 0.398], ["Cd", "3a", 0, 0, 0.6008], ["Cd", "3a", 0, 0, 0.7991], ["S", "3a", 0, 0, 0.1497], ["S", "3a", 0, 0, 0.3476], ["S", "3a", 0, 0, 0.5506], ["S", "3a", 0, 0, 0.7488], ["S", "3a", 0, 0, 0.9515]], "relaxed_in": "r²SCAN+rVV10", "starting_structure": "a calculated one from the Alexandria database"}, "ground_state": {"method": "r²SCAN+rVV10", "program": "our DFT code", "energy_above_hull_meV_per_atom": 16, "magnetic_order": "none"}, "notes_on_the_results": {"notes": ["VASP then ran HSE06 on seven of the defect's structures and on the perfect cell, with the atoms held. Those are the states that were stable in r²SCAN or might become so, and the hybrid hasn't tested any other charge. The valence-band top is the perfect cell's highest level, moved by r²SCAN's step from its k-point to the true top, and the gap of 2.4 eV is HSE06's by our DFT code.", "A hybrid can put a charge's structures and spins in another order than r²SCAN+rVV10 does, and tends to favour bonds between anions. So any other one that r²SCAN+rVV10 had relaxed was to be repeated too, if by r²SCAN+rVV10's differences of energy it would come within 0.2 eV of being stable in HSE06, within 0.5 eV at a charge that HSE06 hadn't yet run, or within 0.8 eV where it has more such bonds than r²SCAN+rVV10's choice. That added one run, at a charge of +2, but that changes none of the stable states. One further state at a charge of +1 was left out, since r²SCAN+rVV10 holds its carriers only loosely. It may be stable all the same.", "As the Fermi level rises through the gap, the defect's charge goes from +4 to +2, then 0, then −2. (+4/+2) lies 0.08 eV above the valence-band top and 2.30 eV below the conduction-band bottom. It takes more than one electron at once (negative U), and there the charge +3 lies 0.19 eV higher. (+2/0) lies 0.75 eV above the valence-band top and 1.64 eV below the conduction-band bottom. It takes more than one electron at once, and there the charge +1 lies at most 0.75 eV higher (which is what a free hole adds to the charge of 0), so the size of any negative U isn't known. (0/−2) lies 1.16 eV above the valence-band top and 1.23 eV below the conduction-band bottom. It takes more than one electron at once (negative U), and there the charge −1 lies 0.18 eV higher.", "Counting from the valence-band top, the study from r²SCAN+rVV10's energies, in the same gap, has (+2/0) at 0.60 eV; (0/−1) unsettled at 0.69 eV; (−1/−2) at 1.27 eV. That study's energy at a charge of −1 isn't plain r²SCAN's, whose self-interaction tends to spread a carrier. The trapped hole's energy is taken from its orbital, as calculated in the same structure without that carrier.", "At a charge of −2, its 4 nearest S (at first 2.53 Å away) move about 0.25 Å inwards. At a charge of 0, one S atom nearby moves 1.1 Å towards the site, and then has 1 S at 2.11 Å and 1 Cd at 2.56 Å, while one other S atom moves 1.0 Å towards the site. At a charge of +2, one S atom nearby moves 2.4 Å, into the empty site, and then has 2 S at 2.09 Å. At a charge of +4, one S atom nearby moves 2.4 Å, into the empty site, and then has 2 S at 1.99 to 2.11 Å, while one other S atom moves 2.1 Å towards the site, and 4 atoms have between them formed 3 S–S bonds of 1.99 to 2.11 Å.", "With self-interaction taken out, the study in r²SCAN traps a hole 1.27 eV from the valence-band top, at a charge of −1. Methods can differ by half an eV or more on such a carrier, even on one structure.", "At a charge of 0 or above, the vacancy's holes can bond the anions around it in many ways. So further starting structures brought those anions together, or moved one towards the empty site. The most promising new structures, if any, were also relaxed in r²SCAN+rVV10, and count where it finds them clearly lower. A still lower one isn't ruled out. That near the valence-band top, and at so high a charge, (+4/+2) may not lie in the gap at all, given the error of the correction for the cell's size."]}, "run_times": {"this_property": ["Our DFT code, r²SCAN single point, 2 runs (10 atoms): 7 s (49 k-points) and 14 s (196 k-points) on 4 vCPUs (AMD EPYC).", "Our DFT code, r²SCAN single point with band energies, 3 runs (10 atoms): from 8 s (49 k-points, bands at 3 k-points) to 14 s (49 k-points, bands at 28 k-points) on 4 vCPUs (AMD EPYC), summing to 35 s.", "Our DFT code, HSE06 single point (10 atoms, 49 k-points): 30 s on 16 vCPUs (AMD EPYC).", "Our DFT code, r²SCAN DFPT Γ-point phonons, permittivity and Born charges with their ground state (10 atoms, 100 k-points, further k-points of its own for the field's response): 67 s on 16 vCPUs (AMD EPYC).", "pydefect, finite-size charge corrections, 50 runs: 2 to 7 s each on 4 vCPUs, summing to 2.2 min.", "Its runs, timed or not, include those on the perfect crystal, and the semilocal search for the defect's structures."]}}